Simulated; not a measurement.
{"formula": "InGa3N4", "space_group": "P3m1", "property": "point defect", "of": {"defect": "Mg on Ga's site", "site": ["Ga", "1b", "1/3", "2/3", 0.2605]}, "method": {"name": "r²SCAN supercell at one k-point, searched from several starting structures in PBEsol, relaxed in VASP, given its energies by single points in our DFT code, corrected for its size, and set against HSE06's band edges", "program": "VASP 6.6.1 for the supercells' structures, with our DFT code for their energies, our DFT code for the band edges and the permittivity, and pydefect 0.10.1 for the correction", "known_error": "Twenty-four acceptors' levels were 0.26 eV from measured ones on average, and mostly too deep; formation energies were 0.5 eV off for Schottky and Frenkel pairs, nearly all in halides, and a like calculation of neutral oxygen vacancies was 0.8 eV off. All those tests but the oxygen vacancies' had VASP's energies for the supercells, and not our DFT code's. The cells weren't relaxed again in our DFT code, which would usually change the energies only slightly."}, "notes": ["Charges from +1 to −1 were calculated, in a supercell of 72 atoms whose images lie 9.8 Å apart. There, at one mean-value k-point, away from Γ, VASP relaxed twelve defect structures with PBEsol, and then, with r²SCAN, the best at each charge that the defect held. A relaxation stops, often at its first step in the second functional, once it is predicted to gain under 4 meV more in the first or 8 meV in the second, and that gain is counted. One that runs out of steps may have up to 50 meV left. The size correction (after Kumagai and Oba) uses a static permittivity of 10.8 to 11.2 by axis. Of three sites it is on the one that is lowest at a charge of −1, by 0.17 and 0.33 eV in PBEsol. Its other charges were started only there, and on another site its levels may differ.", "Only the nearest neighbours are listed, so longer bonds may be left out."], "caution": "Some of these results are doubtful; see the notes after them.", "values": {"host_band_gap_eV": 1.86, "stable_charges": [0, -1], "transition_levels": [{"charges": "0/-1", "above_valence_band_eV": 0.13, "below_conduction_band_eV": 1.73, "kind": "shallow acceptor"}], "formation_energy_with_fermi_level_at_valence_band_top_eV": {"0": 1.36, "-1": 1.49}, "formation_energy_with_fermi_level_in_mid_gap_eV": 0.57, "growth_for_these_energies": {"chemical_potentials_from_elements_at_0_K_eV": {"Mg": -1.4, "Ga": -1.11}, "in_equilibrium_with": ["the phases into which the crystal would decompose, in its place", "elemental In", "solid GaN from the Materials Project", "solid InN from the Materials Project", "solid Mg₃N₂ from the Materials Project"]}}, "structure": {"cell": {"a": 3.267, "c": 10.718}, "sites": [["In", "1a", 0, 0, 0], ["Ga", "1a", 0, 0, 0.4997], ["Ga", "1b", "1/3", "2/3", 0.2605], ["Ga", "1b", "1/3", "2/3", 0.7387], ["N", "1a", 0, 0, 0.2031], ["N", "1a", 0, 0, 0.6814], ["N", "1b", "1/3", "2/3", 0.4422], ["N", "1b", "1/3", "2/3", 0.9181]], "relaxed_in": "r²SCAN", "starting_structure": "a calculated one from the Alexandria database"}, "ground_state": {"method": "r²SCAN", "program": "our DFT code", "energy_above_hull_meV_per_atom": 64, "magnetic_order": "none"}, "notes_on_the_results": {"notes": ["Aligned by the mean electrostatic potential, HSE06's valence-band top lies 0.54 eV below r²SCAN's, and its conduction-band bottom 0.26 eV above r²SCAN's, whose gap is 1.05 eV with the supercell's settings. Unless it is said below, a deep level stays put while those edges move, so its depth changes by that edge's shift.", "The formation energies and levels are from single points in our DFT code with r²SCAN, at the same k-point, on the structures that VASP relaxed: the perfect cell's and the defect's at charges of +1 and −1. The elements' energies are our DFT code's too, as the chemical potentials are. The structures, the spins, the orbitals that decide which states count and the band masses are VASP's. So are r²SCAN's own gap and band edges above.", "The level (0/−1) is shallow: no deeper state of its hole was found by a search that began in PBEsol, and a hydrogen-like model with a calculated band mass of 1.1 free-electron masses binds it by roughly 0.13 eV.", "At a charge of −1, it has 4 N at 2.04 to 2.07 Å, where Ga had 4 N at 1.95 to 1.98 Å.", "By these energies the crystal can't form from N₂ at 1000 K and 1 bar (−1.03 eV for N), so, of the growths that its competing phases allow, the one that needs the least of that gas is taken, whether or not it is the best. These energies put the crystal 64 meV per atom above its competing phases of other formulas, so it is taken as level with them, which narrows the chemical potentials' range or fixes them.", "With the Fermi level at the valence-band top, the formation energy is 3.77 eV at a charge of +1. By these runs that charge is never stable, and in a larger cell the defect may not keep it.", "With the Fermi level less than 0.36 eV below the conduction-band bottom its energy is below zero, so it would form until it had pushed the Fermi level back. No growth is in equilibrium with so unstable a crystal. Its own atoms' chemical potentials are on average 0.06 eV higher than those that are used, and one element's may be many times that, which would shift the formation energies, but not the levels.", "The remaining notes are on the crystal's structure and ground state.", "At its size, the gap in r²SCAN is typically 20 to 40% too narrow, by our tests, and can be under half the real one."]}, "run_times": {"this_property": ["Our DFT code, r²SCAN single point (8 atoms, 144 k-points): 4 s on 4 vCPUs (AMD EPYC).", "Our DFT code, HSE06 single point (8 atoms, 192 k-points): 21 s on 16 vCPUs (AMD EPYC).", "Our DFT code, r²SCAN single point with band energies (8 atoms, 225 k-points, bands at 4 k-points): 5 s on 4 vCPUs (AMD EPYC).", "Our DFT code, r²SCAN DFPT Γ-point phonons, permittivity and Born charges with their ground state (8 atoms, 225 k-points, 972-point k-mesh for the density and further k-points of its own for the field's response): 68 s on 16 vCPUs (AMD EPYC).", "pydefect, finite-size charge corrections, 13 runs: 3 s each on 4 vCPUs (AMD EPYC), summing to 39 s.", "Our DFT code, r²SCAN single point, 3 runs (72 atoms, 1 k-point): from 29 s (charged cell) to 31 s on 4 vCPUs (Intel Xeon), summing to 90 s.", "Its runs, timed or not, include those on the perfect crystal, and any on an element, but not those behind its hull of competing phases."]}}